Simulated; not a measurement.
{"formula": "C8H13CuN5O7", "space_group": "P-1", "property": "effective masses", "method": {"name": "r²SCAN+rVV10 without spin–orbit coupling or phonons, as the bare bands' conductivity masses, averaged over each edge's carriers at 300 K", "program": "The DFT code and BoltzTraP2 26.3.1"}, "notes": ["A carrier's mass is the harmonic mean over directions.", "The distance to the next band is the least at one k-point, among the states within 0.1 eV of the edge.", "A density-of-states mass is that of one band with both spins which would hold as many carriers.", "The moments are held in their order, which a real crystal may have lost at 300 K. Another order, even of nearly the same energy, can halve or double a heavy mass.", "Values are capped at 50 mₑ. A heavier mass is only rough, and the interpolation's noise can make it far too light.", "Coordinates of k are in the reciprocal axes of the conventional cell.", "The remaining notes are on the crystal's structure and ground state.", "r²SCAN binds monovalent Cu in oxides too weakly against divalent Cu and the metal, by about 0.1 eV for each Cu atom in our test against measurement. So it makes Cu₂O unstable against CuO and Cu, though the real one is stable.", "Without a U, the gap in r²SCAN+rVV10 of a compound with moments on an open d shell can be several times too narrow.", "r²SCAN+rVV10 can choose the wrong magnetic order, or give one to a crystal that really has none."], "caution": "Some of these results are doubtful; see the notes after them.", "values": {"electron_mass_mₑ": "over 50", "electron_masses_by_direction_mₑ": {"along c": 40, "at 7° from b": "over 50", "at 4° from the normal to the bc plane": "over 50"}, "electron_density_of_states_mass_mₑ": 15, "effective_density_of_conduction_states_at_300_K_per_cm3": 1.4e+21, "conduction_bottom_at": "zone-boundary point k = (0, 0.5, 0)", "distance_to_the_next_conduction_band_of_its_spin_eV": 0.0, "distance_to_the_conduction_bottom_of_the_other_spin_eV": 1.56, "hole_mass_mₑ": 40, "hole_masses_by_direction_mₑ": {"at 5° from [1−10]": 17, "at 9° from c": "over 50", "at 12° from [110]": "over 50"}, "hole_density_of_states_mass_mₑ": 11, "effective_density_of_valence_states_at_300_K_per_cm3": 8.9e+20, "valence_top_at": "zone-boundary point k = (0.5, 0.5, 0.5)", "distance_to_the_next_valence_band_of_its_spin_eV": 0.0, "distance_to_the_valence_top_of_the_other_spin_eV": 0.07}, "structure": {"cell": {"a": 6.631, "b": 7.449, "c": 12.976, "alpha": 86.04, "beta": 80.95, "gamma": 72.18}, "sites": [["Cu", "2i", 0.2526, 0.1233, 0.33], ["C", "2i", 0.2322, 0.3618, 0.1343], ["C", "2i", 0.241, 0.1277, 0.9151], ["C", "2i", 0.2496, 0.0808, 0.1002], ["C", "2i", 0.2485, 0.4486, 0.441], ["C", "2i", 0.251, 0.9366, 0.9159], ["C", "2i", 0.2611, 0.8318, 0.0079], ["C", "2i", 0.2667, 0.1398, 0.5508], ["C", "2i", 0.3136, 0.3265, 0.5351], ["O", "2i", 0.112, 0.777, 0.6407], ["O", "2i", 0.1866, 0.6239, 0.4513], ["O", "2i", 0.2615, 0.0462, 0.4736], ["O", "2i", 0.2428, 0.0769, 0.6424], ["O", "2i", 0.2685, 0.3751, 0.3526], ["O", "2i", 0.3045, 0.8537, 0.3031], ["O", "2i", 0.3456, 0.5717, 0.781], ["N", "2i", 0.2297, 0.3725, 0.033], ["N", "2i", 0.2322, 0.2425, 0.8331], ["N", "2i", 0.24, 0.1931, 0.0113], ["N", "2i", 0.2459, 0.1896, 0.1797], ["N", "2i", 0.2607, 0.8998, 0.1015], ["H", "2i", 0.1457, 0.7278, 0.5694], ["H", "2i", 0.1631, 0.8901, 0.637], ["H", "2i", 0.2213, 0.4826, 0.1785], ["H", "2i", 0.2514, 0.4078, 0.6059], ["H", "2i", 0.2642, 0.3689, 0.8337], ["H", "2i", 0.2443, 0.1865, 0.7615], ["H", "2i", 0.2366, 0.7783, 0.3547], ["H", "2i", 0.257, 0.8699, 0.8437], ["H", "2i", 0.2798, 0.8341, 0.2319], ["H", "2i", 0.2714, 0.6838, 0.0061], ["H", "2i", 0.2532, 0.6414, 0.7296], ["H", "2i", 0.489, 0.2896, 0.5266], ["H", "2i", 0.4884, 0.5571, 0.7444]], "relaxed_in": "r²SCAN+rVV10", "starting_structure": "a measured one from the Crystallography Open Database"}, "ground_state": {"method": "r²SCAN+rVV10", "program": "dft", "energy_above_hull_meV_per_atom": 154, "magnetic_order": "ferromagnetic", "kind_of_order_is_decided_in_this_method": false}, "notes_on_the_results": {"notes": ["Electrons, whose edge lies at the zone-boundary point k = (0, 0.5, 0): 40.1 mₑ along c, 270 at 7° from b and 820 at 4° from the normal to the bc plane, with a harmonic mean of 100. Their density-of-states mass, that of one band with both spins which would hold as many carriers as all their valleys do, is 14.8 mₑ. At the edge's own wavevector, the next band of its spin lies 0.02 eV higher. Among the states within 0.1 eV of the edge, that vertical distance falls to zero. The other spin's edge lies about 1.56 eV higher.", "Holes, whose edge lies at the zone-boundary point k = (0.5, 0.5, 0.5): 17.4 mₑ at 5° from [1−10], 66 at 9° from c and 320 at 12° from [110], with a harmonic mean of 39.5. Their density-of-states mass, that of one band with both spins which would hold as many carriers as all their valleys do, is 10.8 mₑ. At the edge's own wavevector, the next band of its spin lies 0.05 eV lower. Among the states within 0.1 eV of the edge, that vertical distance falls to zero. The other spin's edge lies about 0.07 eV lower.", "HSE06 puts the valence top at zone-boundary point k = (0.5, 0.5, 0), so the holes' masses may differ from these.", "The gap of these bands, 1.91 eV, is well under HSE06's, 3.66, but HSE06 can overstate the gaps of such compounds, so either may be the nearer.", "The remaining notes are on the crystal's structure and ground state.", "Its volume ends 6% smaller than in the measured structure from which it began. The calculation leaves out thermal and zero-point expansion.", "The magnetic order is undecided, since the lowest states are too close to rank with confidence."], "on_the_method": {"known_error": "We have no test on magnets or on crystals of molecules or on bands as narrow as its electrons' and holes', whose masses depend strongly on the functional, and whose real carriers often hop as small polarons."}}, "run_times": {"this_property": ["r²SCAN+rVV10 single point with band energies, 5 runs (68 atoms, 80 k-points, spin-polarised): from 1.9 min (bands at 1 k-point) to 4.5 min (bands at 320 k-points) on 16 vCPUs (Intel Xeon), summing to 15 min.", "BoltzTraP2, band interpolation and Boltzmann transport (68 atoms, 10 bands, 279 irreducible k-points): 5 s on 4 vCPUs (Intel Xeon).", "Together these used 3.9 vCPU-hours."]}}